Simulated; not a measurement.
{"material": "ZrGa₂ on 4H-SiC(0001)", "family": "contacts to silicon carbide", "design": {"semiconductor": "4H-SiC", "face": "(0001)", "contact": "ZrGa2"}, "name": "ZrGa₂ on 4H-SiC(0001)", "semiconductor": "4H-SiC", "semiconductor_face": "(0001)", "contact": "ZrGa2", "contact_structure": "relaxed from COD 1522709", "contact_space_group": "Cmmm", "spin": "none, so any magnetic order is left out", "terminating_element": null, "segregated_element": null, "method": "Periodic cells of alternating semiconductor and contact, each with two interfaces and its own orientation of the contact, which takes the strain. The learned potential PET-MAD chose each cell's endings and arrangement. Our DFT code then relaxed all but the semiconductor's middle in r²SCAN (PAW, 480 eV). A barrier joins r²SCAN's Fermi level to the bulk's HSE06 band edges through the electrostatic potential in that middle, with spin–orbit coupling in the valence edge. It is the named face's, and the interface energy is the mean of that face's and the opposite one's. The interface energy is against the bulk semiconductor and the strained contact, whose strain energy is the learned potential's, at the chemical potentials given, which are in the middle of any range that is left free, and against the pure element for any added atoms. That with no reservoir has each cell at the potentials that favour it least, of those that the two crystals allow. A relaxation has settled once its forces are under 0.12 eV/Å and the next step promises under 0.03 eV, or once they are under 0.35 eV/Å and two steps have gained under 0.03 eV.", "check_against_measurements": {"summary": "This method failed its comparison with measurements on such contacts. Against 8 published barriers of cleanly laid or reacted contacts on bare 6H-SiC, it was 0.39 eV off (root mean square), and 0.18 eV too high on average. Seven more, on oxygen-covered 3C-SiC, were 0.71 eV too low. Over all 15, the difference between two contacts was 0.51 eV off, which is worse than the 0.41 eV of predicting none, and had the right sign in only 12 of 23 pairs that differ by 0.2 eV or more. Most compounds, and interface energies, are unchecked. The calculated gaps are 0.11 to 0.14 eV under the measured ones in Hara's thesis (Kyoto University). So these values are this method's, and aren't known to be a real contact's.", "properties": {}}, "notes": ["with one cell, the barrier is that of the arrangement found, and another search could give a different one", "on this polar face the barrier is rough, as the potential's slope in the semiconductor's middle is followed in a straight line to the face", "every interface is clean and at 0 K; the search lets the outer 3 to 4 Å of each crystal mix, which for a reactive metal can take up most or all of the contact, as that may be only 11 Å thick", "the search is short and can miss the lowest arrangement, and the barriers have no image lowering or band bending", "the k-mesh is shifted to leave out the zone's centre, so states at a band's very edge aren't sampled; a negative barrier means that the Fermi level lies in the band, and its size is rough", "VASP supplied the band edges' small steps from the k-mesh to the true extrema, and the spin–orbit shift", "the search could add or remove outer atoms, so the element that meets the contact needn't be the one that usually ends this face"], "electron_barrier_eV": 1.11, "hole_barrier_eV": 2.03, "hse06_band_gap_eV": 3.14, "interface_energy_J_per_m2": 2.08, "interface_energy_with_no_reservoir_J_per_m2": 2.47, "values_are": "means over the cells", "cells_without_a_result": 0, "barrier_standard_error_eV": 0.27, "barrier_standard_error_is": "from the 0.27 eV by which such a contact's cells usually scatter", "chemical_potentials_against_the_elements_eV": {"Si": -0.36, "C": -0.36, "Zr": -0.93, "Ga": -0.46}, "cells": [{"contact_face": "(110)", "contact_strains_percent": [4.3, -1.4], "area_angstrom2": 57.4, "formula": "C63Ga26Si63Zr16", "electron_barrier_eV": 1.11, "hole_barrier_eV": 2.03, "interface_energy_J_per_m2": 2.08, "rough_electron_barrier_at_the_opposite_face_eV": 1.44, "k_mesh": [4, 4, 1], "largest_force_eV_per_angstrom": 0.088, "relaxation_settled": true, "thickest_mixed_layer_angstrom": 0.0, "contact_atoms": 42, "contact_atoms_over_3.6_angstrom_from_the_semiconductors": 29, "structure_from_the_learned_potential": {"lattice_angstrom": [[-1.538, 7.991, 0.0], [-6.152, -5.327, 0.0], [-0.507, -3.983, 36.468]], "species": ["Ga", "Ga", "Ga", "Ga", "Zr", "Ga", "Ga", "Zr", "Zr", "Zr", "C", "C", "C", "C", "C", "C", "C", "Si", "Si", "Si", "Si", "Si", "Si", "Si", "C", "C", "C", "C", "C", "C", "C", "Si", "Si", "Si", "Si", "Si", "Si", "Si", "C", "C", "C", "C", "C", "C", "C", "Si", "Si", "Si", "Si", "Si", "Si", "Si", "C", "C", "C", "C", "C", "C", "C", "Si", "Si", "Si", "Si", "Si", "Si", "Si", "C", "C", "C", "C", "C", "C", "C", "Si", "Si", "Si", "Si", "Si", "Si", "Si", "C", "C", "C", "C", "C", "C", "C", "Si", "Si", "Si", "Si", "Si", "Si", "Si", "C", "C", "C", "C", "C", "C", "C", "Si", "Si", "Si", "Si", "Si", "Si", "Si", "C", "C", "C", "C", "C", "C", "C", "Si", "Si", "Si", "Si", "Si", "Si", "Si", "C", "C", "C", "C", "C", "C", "C", "Si", "Si", "Si", "Si", "Si", "Si", "Si", "Zr", "Zr", "Ga", "Zr", "Ga", "Zr", "Ga", "Ga", "Ga", "Ga", "Ga", "Ga", "Zr", "Zr", "Ga", "Ga", "Zr", "Zr", "Ga", "Ga", "Ga", "Ga", "Ga", "Ga", "Zr", "Zr", "Ga", "Ga", "Zr", "Zr", "Ga", "Ga"], "cartesian_positions_angstrom": [[-2.848, 5.026, -14.434], [-5.866, 2.317, -14.237], [-5.511, -1.011, -13.793], [-2.634, 1.937, -13.566], [-5.671, -3.469, -12.543], [-4.407, 3.482, -12.413], [-1.607, 7.122, -12.427], [-2.872, -1.735, -12.338], [-1.622, 4.33, -12.186], [-4.849, 0.814, -11.987], [-3.137, -0.041, -10.504], [-4.576, -2.697, -10.457], [-6.164, -5.264, -10.444], [-4.61, 2.611, -10.413], [-1.475, 2.726, -10.416], [-3.068, 5.323, -10.391], [-6.201, -0.004, -10.352], [-3.009, 1.77, -9.865], [-1.55, -0.86, -9.833], [-4.606, 4.403, -9.786], [-4.648, -0.956, -9.772], [-6.138, -3.512, -9.766], [-6.209, 1.812, -9.751], [-1.54, 4.462, -9.627], [-3.069, 1.765, -7.927], [-1.544, -0.878, -7.909], [-4.613, 4.426, -7.882], [-4.616, -0.899, -7.876], [-6.143, -3.55, -7.871], [-6.159, 1.782, -7.867], [-1.546, 4.442, -7.791], [-4.608, 0.884, -7.269], [-3.07, -1.783, -7.26], [-1.542, 0.889, -7.262], [-3.09, 3.529, -7.238], [-6.148, 3.555, -7.237], [-1.55, 6.235, -7.23], [-6.142, -1.782, -7.219], [-1.539, 0.888, -5.36], [-3.082, 3.543, -5.347], [-6.148, -1.778, -5.336], [-1.541, 6.222, -5.343], [-3.072, -1.777, -5.359], [-4.611, 0.887, -5.365], [-6.152, 3.553, -5.346], [-6.154, -3.555, -4.722], [-1.541, 4.438, -4.725], [-4.609, -0.887, -4.727], [-6.148, 1.776, -4.726], [-1.54, -0.885, -4.724], [-3.077, 1.771, -4.726], [-4.614, 4.44, -4.724], [-6.152, -3.552, -2.836], [-1.538, 4.44, -2.836], [-4.614, -0.888, -2.836], [-6.152, 1.776, -2.836], [-1.538, -0.888, -2.836], [-3.076, 1.776, -2.836], [-4.614, 4.44, -2.836], [-4.614, -2.664, -2.205], [-6.152, 0.0, -2.205], [-3.076, 0.0, -2.205], [-4.614, 2.664, -2.205], [0.0, 0.0, -2.205], [-1.538, 2.664, -2.205], [-3.076, 5.327, -2.205], [-4.614, -2.664, -0.312], [-6.152, 0.0, -0.312], [-3.076, 0.0, -0.312], [-4.614, 2.664, -0.312], [0.0, 0.0, -0.312], [-1.538, 2.664, -0.312], [-3.076, 5.327, -0.312], [-6.152, -3.552, 0.312], [-1.538, 4.44, 0.312], [-4.614, -0.888, 0.312], [-6.152, 1.776, 0.312], [-1.538, -0.888, 0.312], [-3.076, 1.776, 0.312], [-4.614, 4.44, 0.312], [-6.152, -3.552, 2.199], [-1.538, 4.44, 2.199], [-4.614, -0.888, 2.199], [-6.152, 1.776, 2.199], [-1.538, -0.888, 2.199], [-3.076, 1.776, 2.199], [-4.614, 4.44, 2.199], [-1.538, 0.888, 2.83], [-3.076, 3.552, 2.83], [-6.152, -1.776, 2.83], [-1.538, 6.215, 2.83], [-3.076, -1.776, 2.83], [-4.614, 0.888, 2.83], [-6.152, 3.552, 2.83], [-1.541, 0.891, 4.735], [-3.08, 3.551, 4.734], [-6.148, -1.771, 4.728], [-1.536, 6.22, 4.725], [-3.076, -1.781, 4.73], [-4.608, 0.886, 4.727], [-6.152, 3.556, 4.726], [-6.152, -3.544, 5.346], [-1.539, 4.442, 5.34], [-4.606, -0.889, 5.354], [-6.143, 1.779, 5.334], [-1.542, -0.891, 5.345], [-3.08, 1.777, 5.361], [-4.618, 4.437, 5.36], [-6.136, 1.783, 7.215], [-1.536, 4.443, 7.222], [-1.541, -0.897, 7.237], [-6.156, -3.542, 7.24], [-4.598, -0.886, 7.256], [-4.625, 4.437, 7.271], [-3.086, 1.781, 7.27], [-7.68, 2.653, 7.81], [-6.152, 0.011, 7.835], [-1.546, 2.682, 7.869], [-3.07, 5.312, 7.874], [-4.624, -2.657, 7.891], [-3.055, 0.005, 7.895], [-4.628, 2.667, 7.906], [-7.665, 2.624, 9.674], [-6.144, 0.026, 9.698], [-1.555, 2.686, 9.764], [-3.051, 5.28, 9.773], [-3.023, 0.016, 9.816], [-4.64, -2.654, 9.828], [-4.651, 2.678, 9.867], [-6.213, -3.625, 10.291], [-4.611, -0.817, 10.34], [-1.448, -0.945, 10.362], [-6.196, 1.742, 10.44], [-3.08, 1.834, 10.444], [-4.615, 4.472, 10.463], [-1.458, 4.442, 10.489], [-5.318, -2.3, 12.411], [-2.848, 0.014, 12.398], [-6.124, -4.96, 12.568], [-4.776, 2.572, 12.846], [-4.179, 5.28, 12.926], [-1.43, 5.511, 13.219], [-1.721, 2.372, 13.705], [-4.914, -0.138, 14.097], [-4.641, -3.588, 14.665], [-1.556, -0.756, 14.658], [-3.188, 4.052, 15.156], [-6.302, 1.594, 15.321], [-3.228, 1.146, 15.927], [-6.415, -1.623, 15.927], [-0.467, 0.96, 16.534], [-3.593, -1.652, 16.45], [-2.343, 6.187, 17.078], [-5.366, 3.563, 17.14], [-5.492, 0.528, 17.66], [-2.421, 3.224, 17.667], [-2.42, 0.101, 18.389], [-5.489, -2.558, 18.395], [-3.945, 5.01, 19.109], [-6.986, 2.253, 19.152], [-4.027, 2.046, 19.652], [-1.009, 4.582, 19.705], [-1.261, 1.851, 20.342], [-4.369, -0.77, 20.252], [-1.574, -0.927, 20.852], [-4.569, -3.538, 20.863], [-6.146, 1.251, 21.519], [-3.196, 4.134, 21.744]]}, "structure_relaxed_in_r2scan": {"lattice_angstrom": [[-1.538, 7.991, 0.0], [-6.152, -5.327, 0.0], [-0.481, -3.938, 36.49]], "species": ["Ga", "Ga", "Ga", "Ga", "Zr", "Ga", "Ga", "Zr", "Zr", "Zr", "C", "C", "C", "C", "C", "C", "C", "Si", "Si", "Si", "Si", "Si", "Si", "Si", "C", "C", "C", "C", "C", "C", "C", "Si", "Si", "Si", "Si", "Si", "Si", "Si", "C", "C", "C", "C", "C", "C", "C", "Si", "Si", "Si", "Si", "Si", "Si", "Si", "C", "C", "C", "C", "C", "C", "C", "Si", "Si", "Si", "Si", "Si", "Si", "Si", "C", "C", "C", "C", "C", "C", "C", "Si", "Si", "Si", "Si", "Si", "Si", "Si", "C", "C", "C", "C", "C", "C", "C", "Si", "Si", "Si", "Si", "Si", "Si", "Si", "C", "C", "C", "C", "C", "C", "C", "Si", "Si", "Si", "Si", "Si", "Si", "Si", "C", "C", "C", "C", "C", "C", "C", "Si", "Si", "Si", "Si", "Si", "Si", "Si", "C", "C", "C", "C", "C", "C", "C", "Si", "Si", "Si", "Si", "Si", "Si", "Si", "Zr", "Zr", "Ga", "Zr", "Ga", "Zr", "Ga", "Ga", "Ga", "Ga", "Ga", "Ga", "Zr", "Zr", "Ga", "Ga", "Zr", "Zr", "Ga", "Ga", "Ga", "Ga", "Ga", "Ga", "Zr", "Zr", "Ga", "Ga", "Zr", "Zr", "Ga", "Ga"], "cartesian_positions_angstrom": [[-2.828, 4.975, -14.449], [-5.854, 2.266, -14.207], [-5.532, -0.979, -13.793], [-2.622, 1.995, -13.613], [-5.604, -3.52, -12.566], [-4.379, 3.474, -12.422], [-1.688, 7.138, -12.469], [-2.877, -1.752, -12.396], [-1.632, 4.309, -12.205], [-4.84, 0.81, -11.951], [-3.132, -0.04, -10.51], [-4.575, -2.694, -10.454], [-6.158, -5.285, -10.45], [-4.605, 2.625, -10.409], [-1.474, 2.725, -10.408], [-3.066, 5.316, -10.378], [-6.193, -0.005, -10.346], [-3.002, 1.773, -9.857], [-1.545, -0.874, -9.835], [-4.602, 4.414, -9.78], [-4.638, -0.958, -9.768], [-6.137, -3.516, -9.777], [-6.211, 1.814, -9.746], [-1.538, 4.457, -9.638], [-3.071, 1.766, -7.922], [-1.545, -0.874, -7.907], [-4.612, 4.426, -7.877], [-4.614, -0.897, -7.875], [-6.143, -3.549, -7.876], [-6.157, 1.785, -7.865], [-1.544, 4.447, -7.8], [-4.608, 0.886, -7.268], [-3.07, -1.781, -7.26], [-1.539, 0.891, -7.264], [-3.087, 3.534, -7.243], [-6.15, 3.559, -7.237], [-1.551, 6.236, -7.233], [-6.145, -1.781, -7.224], [-1.54, 0.892, -5.359], [-3.08, 3.545, -5.348], [-6.149, -1.776, -5.338], [-1.543, 6.224, -5.343], [-3.071, -1.776, -5.358], [-4.613, 0.888, -5.361], [-6.154, 3.554, -5.344], [-6.154, -3.552, -4.724], [-1.541, 4.44, -4.727], [-4.609, -0.887, -4.728], [-6.15, 1.777, -4.726], [-1.541, -0.882, -4.725], [-3.077, 1.774, -4.727], [-4.614, 4.44, -4.726], [-6.152, -3.552, -2.836], [-1.538, 4.44, -2.836], [-4.614, -0.888, -2.836], [-6.152, 1.776, -2.836], [-1.538, -0.888, -2.836], [-3.076, 1.776, -2.836], [-4.614, 4.44, -2.836], [-4.614, -2.664, -2.205], [-6.152, 0.0, -2.205], [-3.076, 0.0, -2.205], [-4.614, 2.664, -2.205], [0.0, 0.0, -2.205], [-1.538, 2.664, -2.205], [-3.076, 5.327, -2.205], [-4.614, -2.664, -0.312], [-6.152, 0.0, -0.312], [-3.076, 0.0, -0.312], [-4.614, 2.664, -0.312], [0.0, 0.0, -0.312], [-1.538, 2.664, -0.312], [-3.076, 5.327, -0.312], [-6.152, -3.552, 0.312], [-1.538, 4.44, 0.312], [-4.614, -0.888, 0.312], [-6.152, 1.776, 0.312], [-1.538, -0.888, 0.312], [-3.076, 1.776, 0.312], [-4.614, 4.44, 0.312], [-6.152, -3.552, 2.199], [-1.538, 4.44, 2.199], [-4.614, -0.888, 2.199], [-6.152, 1.776, 2.199], [-1.538, -0.888, 2.199], [-3.076, 1.776, 2.199], [-4.614, 4.44, 2.199], [-1.538, 0.888, 2.83], [-3.076, 3.552, 2.83], [-6.152, -1.776, 2.83], [-1.538, 6.215, 2.83], [-3.076, -1.776, 2.83], [-4.614, 0.888, 2.83], [-6.152, 3.552, 2.83], [-1.54, 0.887, 4.731], [-3.08, 3.55, 4.733], [-6.148, -1.773, 4.73], [-1.54, 6.215, 4.721], [-3.077, -1.781, 4.724], [-4.611, 0.883, 4.724], [-6.156, 3.553, 4.722], [-6.154, -3.548, 5.351], [-1.538, 4.44, 5.347], [-4.606, -0.89, 5.36], [-6.149, 1.774, 5.333], [-1.543, -0.893, 5.347], [-3.079, 1.773, 5.358], [-4.622, 4.438, 5.356], [-6.144, 1.773, 7.207], [-1.536, 4.442, 7.232], [-1.539, -0.9, 7.237], [-6.157, -3.548, 7.246], [-4.6, -0.887, 7.265], [-4.624, 4.441, 7.255], [-3.082, 1.773, 7.262], [-7.68, 2.644, 7.823], [-6.15, 0.01, 7.858], [-1.547, 2.677, 7.879], [-3.073, 5.309, 7.882], [-4.625, -2.662, 7.894], [-3.051, -0.0, 7.901], [-4.631, 2.666, 7.869], [-7.667, 2.599, 9.686], [-6.133, 0.025, 9.727], [-1.554, 2.671, 9.78], [-3.06, 5.267, 9.778], [-3.021, 0.012, 9.835], [-4.642, -2.668, 9.824], [-4.654, 2.687, 9.78], [-6.218, -3.66, 10.3], [-4.608, -0.828, 10.371], [-1.447, -0.977, 10.386], [-6.159, 1.757, 10.458], [-3.116, 1.854, 10.436], [-4.626, 4.446, 10.453], [-1.463, 4.442, 10.525], [-5.385, -2.335, 12.405], [-2.768, 0.11, 12.42], [-6.002, -5.038, 12.675], [-4.727, 2.614, 13.005], [-4.186, 5.326, 12.904], [-1.42, 5.451, 13.258], [-1.673, 2.347, 13.858], [-4.85, -0.207, 14.106], [-4.626, -3.496, 14.707], [-1.544, -0.758, 14.697], [-3.133, 4.099, 15.247], [-6.276, 1.613, 15.29], [-3.223, 1.151, 15.944], [-6.356, -1.578, 15.96], [-0.45, 0.997, 16.556], [-3.543, -1.632, 16.558], [-2.275, 6.209, 17.099], [-5.312, 3.551, 17.126], [-5.445, 0.522, 17.71], [-2.334, 3.204, 17.754], [-2.378, 0.139, 18.398], [-5.471, -2.554, 18.425], [-3.92, 5.048, 19.121], [-6.976, 2.346, 19.151], [-4.028, 2.084, 19.704], [-0.97, 4.652, 19.78], [-1.238, 1.905, 20.353], [-4.325, -0.741, 20.245], [-1.522, -0.863, 20.858], [-4.541, -3.491, 20.889], [-6.128, 1.312, 21.554], [-3.239, 4.16, 21.749]]}}], "notes_on_the_results": {"notes": ["the search could add or remove atoms at the chemical potentials given, as if from a reservoir, and the interface energy includes what that gained; had the two crystals been their only source, with pure elements left over, the same cells would give 2.47 J/m², or less if those elements reacted in turn"]}, "run_times": ["structure search with the learned potential PET-MAD (168 atoms): 905 s on 16 vCPUs (AMD EPYC).", "r²SCAN relaxation in our DFT code (168 atoms): 152 s on 16 vCPUs (AMD EPYC).", "r²SCAN single point in our DFT code (168 atoms): 452 s on 16 vCPUs (AMD EPYC)."]}